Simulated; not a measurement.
{"formula": "K3La2YS6", "space_group": "C2/m", "property": "band gap", "method": {"name": "HSE06, without phonons or spin–orbit coupling, but for the values that name the coupling", "program": "dft", "known_error": "In our tests on 150 semiconductors to which it gave 1 to 4 eV, HSE06 missed the measured gap by 0.3 eV on average, and was up to about 1 eV too narrow in ionic ones."}, "notes": ["Coordinates of k are in the reciprocal axes of the conventional cell."], "values": {"band_gap_eV": 3.42, "gap_type": "indirect", "valence_top_at": "Γ", "conduction_bottom_at": "zone-boundary point k = (0, 1, 0)", "least_direct_gap_eV": 3.63, "least_direct_gap_at": "zone-boundary point k = (0.5, 0.5, −0.5)", "band_gap_with_spin_orbit_eV": 3.38}, "structure": {"cell": {"a": 7.259, "b": 12.575, "c": 7.657, "beta": 108.45}, "sites": [["K", "2a", 0, 0, 0], ["K", "4g", 0, 0.3326, 0], ["La", "4h", 0, 0.1665, 0.5], ["Y", "2d", 0, 0.5, 0.5], ["S", "4i", 0.2487, 0, 0.709], ["S", "8j", 0.2303, 0.3394, 0.7093]], "relaxed_in": "r²SCAN+rVV10", "starting_structure": "a calculated one from the Alexandria database"}, "ground_state": {"method": "r²SCAN+rVV10", "program": "dft", "energy_above_hull_meV_per_atom": 7, "band_gap_eV": 2.86, "magnetic_order": "none"}, "notes_on_the_results": {"notes": ["The gap with spin–orbit coupling is HSE06's, less the 0.04 eV that the coupling takes from the gap in r²SCAN on this structure."]}, "run_times": {"this_property": ["HSE06 single point with band energies (12 atoms, 30 k-points, bands at 4 k-points): 17 s on 16 vCPUs (AMD EPYC).", "r²SCAN single point, 2 runs (12 atoms): 11 s (30 k-points) and 26 s (5×5×5 k-mesh) on 4 vCPUs (Intel Xeon).", "r²SCAN single point with band energies (12 atoms, 30 k-points, bands at 77 k-points): 6 s on 16 vCPUs (AMD EPYC).", "r²SCAN single point with band energies (12 atoms, 30 k-points, bands at 18 k-points): 13 s on 4 vCPUs (Intel Xeon).", "r²SCAN+SOC single point with band energies (12 atoms, 30 k-points, with a search for the band edges over many further k-points): 20 s on 16 vCPUs (Intel Xeon).", "Together these used 15 vCPU-minutes.", "Of these, the runs added for a study of the band edges with spin–orbit coupling (methods run: r²SCAN, r²SCAN+SOC) used 10 vCPU-minutes.", "A calculation may also rest on runs that weren't added for it."]}}